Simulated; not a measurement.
{"material": "amorphous SiO₂/largely crystalline HfO₂ with an oxide layer of 75% Ce and 25% Dy", "family": "dipole layers between amorphous silica and largely crystalline hafnia", "design": {"dopant": "Ce", "codopant": "Dy", "share": 25}, "added_cations_1e14_per_cm2": {"Ce": 5.44, "Dy": 1.81}, "method": "Learned potentials made this structure. NEP89 quenched the two films, and PET-MAD relaxed them, and then, with every mass set to 25 u, melted the middle of the stack at 5000 K, held it at 3200 K for 4.5 ps, cooled it to 1400 K in 9 ps and then to 100 K, and relaxed it. r²SCAN in our DFT code at 500 eV (PAW, Γ point, dipole correction) then relaxed it for up to 12 steps, towards 0.12 eV/Å. Atoms tagged 0 stayed where the potentials put them, and those tagged 2 moved as one body. The undoped stacks' and crystalline oxides' values were calculated beforehand in our DFT code, with the same PAW files. A threshold shift is the vacuum step of a blank, which is the same stack with a layer of HfO₂, less this stack's. The learned potential is poor for open 4f shells, so it melted Y in place of Dy, and only the DFT relaxation tells the two apart. There Dy is trivalent, with its 4f electrons held in the core, so their levels are left out of the gap.", "check_against_measurements": "This method missed its check: for six elements, differences between mean shifts were 0.32 V off, where 0.25 was allowed and predicting no change gives 0.44. That supports a large change's direction, and not its size. The other quantities are unchecked. No measured shift was compared for Ce. Measured with Dy alone, in other stacks: about −0.25 V from a 1 nm cap, of which an unknown share reached the interface (Van Elshocht et al., Journal of Vacuum Science and Technology B 27, 209, 2009).", "limits": "There is no silicon channel, gate metal or fixed charge, and the layer was put at the interface by hand. The potentials have no explicit long-range electrostatics. PET-MAD's energies favour large dipoles more than r²SCAN's do, so it probably exaggerates differences between layers. The slab's free faces can set its gap. The melt's height is fixed by an assumed volume for each oxide, which the added thickness mostly repeats.", "note": "This is one small glass. Its step scatters from glass to glass by 0.6 to 1.2 V, depending on the layer, so only the mean of many is a prediction. A state's shares are as our DFT code divides it among the atoms, and another division would give other shares.", "caution": "Some of these results are doubtful; see the notes after them.", "zero_of_the_shifts": "The blank only adds HfO₂ to HfO₂, which should shift nothing, yet its vacuum step lies 0.26 ± 0.05 V from that of the stack with no layer, for an unknown cause. So the zero of these shifts is unsure by about that much, and those from the blank were mostly more negative than the measured ones.", "threshold_shift_of_all_cells_V": {"mean": -0.391, "standard_error": 0.057, "cells": 126, "mean_from_the_stack_with_no_layer": -0.13}, "r2SCAN": {"vacuum_step_hafnia_less_silica_eV": -0.815, "slab_gap_eV": 1.571, "highest_filled_state_shares": {"Si": 0.01, "O": 0.93, "Hf": 0.01, "Dy": 0.01, "Ce": 0.04}, "lowest_empty_state_shares": {"Si": 0.0, "O": 0.03, "Hf": 0.0, "Dy": 0.0, "Ce": 0.97}, "threshold_shift_V": -0.452, "largest_force_left_eV_per_angstrom": 0.084, "dopants": {"Ce": {"effective_coordination_number": 4.61, "oxygen_bond_angstrom": 2.196, "share_of_its_oxygens_on_Si": 0.3, "share_of_its_oxygens_on_Hf": 0.52}, "Dy": {"effective_coordination_number": 4.92, "oxygen_bond_angstrom": 2.215, "share_of_its_oxygens_on_Si": 0.3, "share_of_its_oxygens_on_Hf": 0.6}}, "Si_O_Si_bridges": 42, "oxygens_on_one_Si": 12, "O_O_bonds": 0}, "structure_from_the_learned_potentials": {"cell_angstrom": [10.5, 10.5, 30.0], "elements": "Si O Si O O O O O O Si O O Si O O O Si O O O Si O O O Si O O O O O Si O Si Si Si Si Si Si O O O O O Si Si O O O Si O O Si O Si Si O O Si O Si O O O O Si O O O O O Si O O O O Hf O O O O Hf O O Hf O Hf Hf O O O O O Hf O Hf O Hf O Hf Hf Hf O Hf O Hf O Hf O Hf O O Hf O O Hf O Hf O O O O O O Hf Hf Hf Hf O O O O Hf O O O O O O O O O Hf O O O O O Dy Ce Ce O O Ce O O O O O O O Ce Ce O O O Ce Dy", "tags": "11010110011110111000000011111010111100011100100100101001100110111001000112222112122212121111211211121212221122211211221112111221122222221111221211111111111111111111111", "positions_angstrom": [[8.555, 3.353, 11.696], [1.619, 1.37, 15.756], [9.562, 9.841, 6.76], [6.325, 0.357, 12.357], [8.583, 8.67, 6.152], [4.245, 10.496, 17.065], [5.604, 4.998, 12.318], [3.155, 3.699, 8.315], [9.185, 4.072, 6.055], [1.347, 6.785, 11.369], [3.124, 9.926, 10.649], [2.268, 3.968, 15.186], [6.351, 7.922, 9.711], [2.905, 9.26, 8.047], [2.271, 7.563, 10.227], [5.798, 3.629, 10.034], [3.229, 8.732, 9.57], [1.441, 1.63, 7.75], [7.373, 2.01, 6.234], [2.531, 6.176, 7.765], [7.741, 3.559, 6.686], [5.068, 5.57, 8.044], [2.299, 7.861, 5.824], [6.284, 1.317, 8.506], [1.137, 2.917, 15.619], [1.307, 2.871, 10.014], [7.07, 8.874, 10.796], [3.995, 6.48, 15.298], [1.298, 9.815, 12.561], [8.574, 0.166, 7.776], [2.935, 9.832, 12.277], [7.752, 3.458, 8.342], [10.378, 9.029, 12.604], [6.896, 2.604, 9.401], [5.476, 5.093, 10.659], [6.184, 3.774, 13.331], [7.122, 0.737, 7.249], [2.515, 6.272, 6.147], [0.587, 4.054, 7.77], [10.224, 3.183, 14.812], [8.324, 4.906, 11.316], [3.92, 5.396, 10.208], [2.121, 0.061, 5.846], [1.067, 1.28, 6.182], [5.131, 1.054, 13.249], [4.037, 5.784, 5.67], [10.129, 0.573, 5.847], [4.032, 4.391, 20.642], [3.575, 5.255, 8.599], [0.416, 9.106, 7.271], [10.124, 3.131, 11.908], [7.108, 8.424, 6.85], [3.83, 8.659, 12.939], [5.492, 5.781, 6.484], [1.964, 9.177, 6.721], [4.799, 8.272, 9.429], [3.606, 0.679, 12.874], [1.657, 3.068, 8.487], [7.347, 8.009, 8.41], [1.015, 3.77, 11.332], [6.385, 6.414, 10.35], [6.373, 9.893, 6.691], [10.472, 7.764, 11.497], [0.821, 5.344, 10.815], [7.308, 9.57, 12.257], [0.985, 2.749, 5.472], [1.237, 5.369, 5.599], [7.924, 2.28, 10.61], [6.233, 7.219, 6.218], [6.572, 4.59, 6.158], [0.334, 4.105, 6.17], [7.434, 5.708, 16.947], [0.588, 1.672, 20.838], [2.296, 8.266, 22.707], [0.533, 3.333, 24.522], [4.045, 7.152, 22.994], [5.79, 5.746, 22.508], [0.496, 3.299, 17.09], [7.559, 4.249, 20.625], [7.549, 0.526, 24.459], [7.581, 2.837, 19.068], [4.041, 3.337, 24.52], [0.539, 0.524, 24.465], [4.038, 1.901, 22.996], [5.746, 1.513, 18.793], [0.545, 7.15, 23.0], [2.28, 0.319, 20.38], [7.536, 3.335, 24.518], [5.982, 8.014, 16.532], [2.186, 6.93, 18.855], [0.481, 4.409, 20.552], [0.648, 8.8, 17.036], [9.287, 4.485, 24.095], [3.976, 9.71, 20.684], [9.437, 0.336, 20.382], [2.283, 0.489, 22.51], [0.54, 3.012, 19.066], [9.172, 4.146, 18.687], [5.526, 1.567, 16.691], [2.286, 4.484, 24.096], [5.644, 0.315, 20.423], [5.788, 3.017, 22.7], [2.267, 5.586, 20.369], [4.037, 5.776, 24.462], [0.534, 1.899, 22.993], [4.051, 8.584, 24.522], [2.237, 10.367, 16.875], [4.336, 3.04, 17.012], [5.79, 4.486, 24.09], [7.544, 8.585, 24.52], [5.795, 8.269, 22.699], [9.251, 5.524, 20.347], [9.473, 6.798, 18.757], [9.288, 5.745, 22.515], [3.945, 3.009, 19.115], [7.528, 1.347, 20.758], [9.298, 9.737, 24.091], [9.298, 8.267, 22.707], [4.014, 1.713, 20.793], [5.841, 4.304, 14.792], [5.786, 4.061, 18.854], [0.549, 8.582, 24.528], [6.187, 9.239, 19.346], [5.798, 5.446, 20.422], [0.519, 8.196, 19.078], [7.54, 1.901, 22.989], [5.797, 9.734, 24.09], [0.505, 6.922, 20.858], [4.041, 6.882, 20.883], [5.792, 0.492, 22.508], [7.536, 5.778, 24.467], [7.544, 7.152, 22.995], [4.041, 0.526, 24.464], [2.286, 3.013, 22.71], [9.293, 0.492, 22.504], [2.281, 5.741, 22.512], [9.048, 9.319, 19.126], [2.233, 1.592, 18.747], [2.318, 4.158, 18.871], [2.273, 9.514, 18.77], [0.539, 5.774, 24.472], [2.296, 9.735, 24.096], [7.527, 6.837, 20.719], [9.287, 3.019, 22.702], [5.504, 0.709, 14.791], [0.599, 9.634, 20.583], [7.642, 3.152, 13.058], [3.294, 4.9, 13.637], [1.182, 7.381, 15.393], [9.049, 4.317, 16.153], [8.39, 5.597, 14.187], [2.703, 9.014, 15.46], [5.437, 5.336, 16.732], [10.498, 5.984, 16.103], [5.082, 2.647, 12.992], [1.956, 6.571, 12.858], [8.96, 9.827, 12.287], [6.934, 8.431, 13.358], [10.121, 8.198, 13.964], [5.58, 6.59, 18.734], [7.547, 7.826, 18.42], [4.858, 8.548, 14.925], [9.37, 1.658, 18.922], [2.22, 3.679, 12.33], [7.311, 2.638, 16.994], [8.347, 6.64, 12.627], [4.08, 8.208, 19.122]]}, "structure_after_r2SCAN": {"cell_angstrom": [10.5, 10.5, 30.0], "elements": "Si O Si O O O O O O Si O O Si O O O Si O O O Si O O O Si O O O O O Si O Si Si Si Si Si Si O O O O O Si Si O O O Si O O Si O Si Si O O Si O Si O O O O Si O O O O O Si O O O O Hf O O O O Hf O O Hf O Hf Hf O O O O O Hf O Hf O Hf O Hf Hf Hf O Hf O Hf O Hf O Hf O O Hf O O Hf O Hf O O O O O O Hf Hf Hf Hf O O O O Hf O O O O O O O O O Hf O O O O O Dy Ce Ce O O Ce O O O O O O O Ce Ce O O O Ce Dy", "tags": "11010110011110111000000011111010111100011100100100101001100110111001000112222112122212121111211211121212221122211211221112111221122222221111221211111111111111111111111", "positions_angstrom": [[8.509, 3.35, 11.724], [1.462, 1.602, 15.565], [9.562, 9.841, 6.76], [6.277, 0.315, 12.261], [8.583, 8.67, 6.152], [3.967, 10.691, 16.826], [5.551, 5.023, 12.275], [3.155, 3.699, 8.315], [9.185, 4.072, 6.055], [1.29, 6.782, 11.29], [3.112, 9.936, 10.62], [2.022, 4.302, 15.165], [6.342, 7.898, 9.695], [2.905, 9.26, 8.047], [2.247, 7.56, 10.183], [5.773, 3.648, 9.988], [3.225, 8.727, 9.556], [1.441, 1.63, 7.75], [7.373, 2.01, 6.234], [2.531, 6.176, 7.765], [7.741, 3.559, 6.686], [5.068, 5.57, 8.044], [2.299, 7.861, 5.824], [6.284, 1.317, 8.506], [0.936, 3.146, 15.489], [1.32, 2.857, 10.017], [7.086, 8.808, 10.792], [3.973, 6.606, 15.246], [1.257, 9.769, 12.506], [8.574, 0.166, 7.776], [2.89, 9.788, 12.232], [7.752, 3.458, 8.342], [10.336, 8.986, 12.523], [6.879, 2.609, 9.394], [5.448, 5.097, 10.627], [6.063, 3.748, 13.24], [7.122, 0.737, 7.249], [2.515, 6.272, 6.147], [0.587, 4.054, 7.77], [10.052, 3.404, 14.641], [8.297, 4.911, 11.358], [3.893, 5.416, 10.202], [2.121, 0.061, 5.846], [1.067, 1.28, 6.182], [5.11, 1.073, 13.123], [4.037, 5.784, 5.67], [10.129, 0.573, 5.847], [3.719, 4.587, 20.488], [3.575, 5.255, 8.599], [0.416, 9.106, 7.271], [10.083, 3.12, 11.867], [7.108, 8.424, 6.85], [3.771, 8.577, 12.841], [5.492, 5.781, 6.484], [1.964, 9.177, 6.721], [4.794, 8.259, 9.43], [3.581, 0.589, 12.916], [1.657, 3.068, 8.487], [7.347, 8.009, 8.41], [0.985, 3.761, 11.32], [6.388, 6.389, 10.312], [6.373, 9.893, 6.691], [10.418, 7.756, 11.387], [0.801, 5.323, 10.756], [7.296, 9.565, 12.222], [0.985, 2.749, 5.472], [1.237, 5.369, 5.599], [7.876, 2.29, 10.628], [6.233, 7.219, 6.218], [6.572, 4.59, 6.158], [0.334, 4.105, 6.17], [7.162, 5.87, 16.839], [0.275, 1.862, 20.663], [1.988, 8.465, 22.536], [0.225, 3.531, 24.351], [3.737, 7.351, 22.823], [5.482, 5.944, 22.337], [0.219, 3.421, 16.946], [7.261, 4.446, 20.484], [7.241, 0.724, 24.288], [7.289, 3.028, 18.962], [3.733, 3.535, 24.349], [0.231, 0.722, 24.294], [3.731, 2.1, 22.824], [5.464, 1.658, 18.616], [0.237, 7.348, 22.829], [1.982, 0.506, 20.211], [7.229, 3.534, 24.347], [5.903, 8.421, 16.458], [1.892, 7.126, 18.651], [0.191, 4.611, 20.403], [0.399, 8.937, 16.839], [8.979, 4.684, 23.924], [3.67, 9.9, 20.504], [9.136, 0.521, 20.209], [1.975, 0.688, 22.339], [0.248, 3.199, 18.932], [8.885, 4.319, 18.558], [5.264, 1.765, 16.54], [1.979, 4.683, 23.924], [5.348, 0.487, 20.265], [5.481, 3.216, 22.529], [1.967, 5.796, 20.194], [3.729, 5.975, 24.29], [0.227, 2.098, 22.822], [3.743, 8.783, 24.351], [1.976, 10.52, 16.658], [4.041, 3.208, 16.894], [5.482, 4.685, 23.918], [7.236, 8.784, 24.349], [5.487, 8.468, 22.528], [8.961, 5.718, 20.188], [9.202, 6.982, 18.6], [8.98, 5.944, 22.344], [3.616, 3.185, 18.987], [7.227, 1.546, 20.594], [8.99, 9.936, 23.92], [8.99, 8.466, 22.536], [3.725, 1.898, 20.633], [5.501, 4.134, 14.683], [5.487, 4.215, 18.75], [0.242, 8.78, 24.356], [5.903, 9.395, 19.248], [5.486, 5.651, 20.26], [0.22, 8.399, 18.913], [7.232, 2.1, 22.818], [5.49, 9.933, 23.919], [0.22, 7.131, 20.68], [3.738, 7.085, 20.697], [5.484, 0.691, 22.337], [7.228, 5.976, 24.296], [7.237, 7.351, 22.824], [3.734, 0.724, 24.293], [1.978, 3.212, 22.539], [8.985, 0.69, 22.333], [1.973, 5.94, 22.341], [8.78, 9.516, 18.933], [1.95, 1.803, 18.607], [2.017, 4.366, 18.708], [1.986, 9.728, 18.572], [0.231, 5.973, 24.301], [1.988, 9.933, 23.925], [7.219, 7.028, 20.524], [8.979, 3.218, 22.531], [5.501, 0.865, 14.68], [0.308, 9.83, 20.411], [7.564, 3.162, 13.074], [3.214, 5.01, 13.587], [1.038, 7.375, 15.41], [8.771, 4.421, 16.034], [7.942, 5.639, 14.137], [2.512, 9.072, 15.351], [5.198, 5.356, 16.64], [10.145, 6.115, 16.003], [5.064, 2.609, 12.667], [1.873, 6.593, 12.787], [8.938, 9.825, 12.237], [6.904, 8.462, 13.344], [10.043, 8.125, 13.856], [5.24, 6.746, 18.523], [7.262, 8.001, 18.24], [4.715, 8.739, 14.847], [9.065, 1.839, 18.749], [2.16, 3.683, 12.361], [7.009, 2.888, 16.866], [8.245, 6.671, 12.594], [3.792, 8.403, 18.946]]}, "notes_on_the_results": {"known_limit": "Where our DFT code holds a lanthanide's 4f shell in the core, it uses pslibrary's PAW files with an added f projector. That projector was set by agreement with VASP, so a repeat in VASP isn't wholly independent. "}, "run_times": ["melt and quench of 2 cells with the learned potential PET-MAD, 64 runs (167 atoms): 2,269 to 6,037 s each on 4 vCPUs (AMD EPYC, Intel Xeon).", "r²SCAN relaxation in our DFT code, 127 runs (167 atoms): 453 to 4,989 s each on 16 vCPUs (AMD EPYC, Intel Xeon).", "HSE06 single point in our DFT code, 4 runs (167 atoms): 740 to 1,771 s each on 16 vCPUs (Intel Xeon).", "r²SCAN relaxation in our DFT code, with no result as it passed its time limit: 21,604 s on 16 vCPUs (Intel Xeon)."]}